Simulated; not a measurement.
{"formula": "Sr3Mg4Ga4", "space_group": "Immm", "property": "relaxed structure and formation energy", "method": {"name": "r²SCAN", "program": "dft", "known_error": "On alloys and other crystals with few anions or none in our tests, it missed measured formation enthalpies by 0.05 eV per atom and volumes by 1.5% on average. Its competing phases and elements may have used any of our builds. Put on one zero, their energies agreed within 0.13 meV per atom in nine of ten, but about one magnetic run in fifty ended in another state."}, "notes": ["A learned potential took the relaxation's first steps, and DFT finished it. No distortion of lower symmetry was looked for, except any that an order of spins or orbitals brings, so the crystal may be unstable against one.", "The hull is built from a list of measured and predicted phases of these elements, in the same method. Most of those were relaxed by a learned potential and then loosely by DFT, which in a few left the potential's cell as it was.", "The states at the Fermi level are averaged over about 0.1 eV.", "A label such as Sr1 counts that element's sites, in the structure's order.", "The formation energy is relative to fcc Sr (ferromagnetic in r²SCAN, unlike the real metal; the moments lower that metal by about 8 meV per Sr atom), hcp Mg and α-Ga.", "Our list of phases has no other structure of this formula, so none was compared."], "values": {"formation_energy_eV_per_atom": -0.348, "energy_above_hull_meV_per_atom": 38, "cohesive_energy_eV_per_atom": 2.49, "band_gap_eV": 0.0, "states_at_fermi_level_per_eV_per_atom": 0.61, "unenhanced_sommerfeld_coefficient_mJ_per_K2_per_mol_of_atoms": 1.44, "density_g_per_cm3": 3.74, "volume_Å3_per_atom": 25.79, "magnetic_order": "none", "dimensions_of_bonding": 3, "is_polar": false, "nearest_neighbours_Å": {"Ga–Ga": 2.6, "Mg–Ga": 2.87, "Sr–Ga": 3.32}, "neighbours": {"Sr1": "6 Ga (2 at 3.41 and 4 at 3.48 Å) and 8 Mg at 3.87 Å", "Sr2": "6 Ga (4 at 3.32 and 2 at 3.40 Å), 6 Mg (4 at 3.42 and 2 at 3.51 Å) and 1 Sr at 3.92 Å", "Mg": "4 Ga (2 at 2.87, 1 at 2.90 and 1 at 2.94 Å), 3 Mg (1 at 2.98 and 2 at 3.50 Å) and 5 Sr (2 at 3.42, 1 at 3.51 and 2 at 3.87 Å)", "Ga1": "1 Ga at 2.60 Å, 2 Mg at 2.90 Å and 6 Sr (4 at 3.32 and 2 at 3.48 Å)", "Ga2": "6 Mg (4 at 2.87 and 2 at 2.94 Å) and 3 Sr (2 at 3.40 and 1 at 3.41 Å)"}, "lowest_mixture_of_other_formulas": [{"formula": "SrMgGa", "space_group": "P4/nmm", "share_of_atoms": 0.545, "formation_energy_eV_per_atom": -0.382, "structure_is_from": "Alexandria"}, {"formula": "SrMg2Ga2", "space_group": "I4/mmm", "share_of_atoms": 0.455, "formation_energy_eV_per_atom": -0.39, "structure_is_from": "OQMD"}], "energy_above_that_mixture_meV_per_atom": 38}, "structure": {"cell": {"a": 4.69, "b": 7.733, "c": 15.641}, "sites": [["Sr", "2a", 0, 0, 0], ["Sr", "4j", 0.5, 0, 0.3748], ["Mg", "8l", 0, 0.3071, 0.3281], ["Ga", "4h", 0, 0.168, 0.5], ["Ga", "4i", 0, 0, 0.2177]], "relaxed_in": "r²SCAN", "before_relaxation": {"source": "a calculated one from the Alexandria database", "space_group": "Immm", "cell": {"a": 4.667, "b": 7.842, "c": 15.762}, "sites": [["Sr", "2a", 0, 0, 0], ["Sr", "4j", 0.5, 0, 0.3757], ["Mg", "8l", 0, 0.3076, 0.3282], ["Ga", "4h", 0, 0.1725, 0.5], ["Ga", "4i", 0, 0, 0.2198]]}}, "notes_on_the_results": {"notes": ["The relaxed crystal is itself among the listed phases, one from Alexandria.", "No lower state came from starting with parallel or opposed spins."]}, "run_times": {"relaxation_and_ground_state": ["The learned potential PET-MAD, first guess at the structure, which DFT may not use (11 atoms): 12 s on 4 vCPUs (Intel Xeon).", "r²SCAN single point, 6 runs (11 atoms): from 12 s (135 k-points, light settings) to 30 s (135 k-points, spin-polarised, light settings) on 4 vCPUs (AMD EPYC), summing to 2.3 min.", "r²SCAN single point, 5 runs: from 9 s (11 atoms, 384 k-points) to 43 s (11 atoms, 135 k-points, spin-polarised, light settings) on 16 vCPUs (AMD EPYC), summing to 1.8 min.", "r²SCAN relaxation (11 atoms, 135 k-points, 5 steps): 10 s on 16 vCPUs (AMD EPYC).", "r²SCAN single point with band energies (11 atoms, 160 k-points, bands at 175 k-points): 14 s on 16 vCPUs (AMD EPYC).", "Together these used 45 vCPU-minutes."]}}